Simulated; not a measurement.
{"material": "amorphous SiO₂/largely crystalline HfO₂ with an oxide layer of 75% Sr and 25% B", "family": "dipole layers between amorphous silica and largely crystalline hafnia", "design": {"dopant": "B", "codopant": "Sr", "share": 75}, "added_cations_1e14_per_cm2": {"B": 1.81, "Sr": 5.44}, "method": "Learned potentials made this structure. NEP89 quenched the two films, and PET-MAD relaxed them, and then, with every mass set to 25 u, melted the middle of the stack at 5000 K, held it at 3200 K for 4.5 ps, cooled it to 1400 K in 9 ps and then to 100 K, and relaxed it. r²SCAN at 500 eV (PAW, Γ point, dipole correction) then relaxed it for up to 12 steps, towards 0.12 eV/Å. Atoms tagged 0 stayed where the potentials put them, and those tagged 2 moved as one body. The undoped stacks' and crystalline oxides' values were calculated beforehand in the DFT code, with the same PAW files. A threshold shift is the vacuum step of a blank, which is the same stack with a layer of HfO₂, less this stack's.", "check_against_measurements": "This method missed its check: for six elements, differences between mean shifts were 0.32 V off, where 0.25 was allowed and predicting no change gives 0.44. That supports a large change's direction, and not its size. The other quantities are unchecked. No measured shift was compared for B. Measured with Sr alone, in other stacks: the most negative of five caps of unknown dose (Kirsch et al., Applied Physics Letters, 2008), whose shifts were 0.25 to 0.6 V in size (Sivasubramani et al., VLSI Symposium 2007).", "limits": "There is no silicon channel, gate metal or fixed charge, and the layer was put at the interface by hand. The potentials have no explicit long-range electrostatics. PET-MAD's energies favour large dipoles more than r²SCAN's do, so it probably exaggerates differences between layers. The slab's free faces can set its gap. The melt's height is fixed by an assumed volume for each oxide, which the added thickness mostly repeats.", "note": "This is one small glass. Its step scatters from glass to glass by 0.6 to 1.2 V, depending on the layer, so only the mean of many is a prediction. A state's shares are as the DFT code divides it among the atoms, and another division would give other shares.", "zero_of_the_shifts": "The blank only adds HfO₂ to HfO₂, which should shift nothing, yet its vacuum step lies 0.26 ± 0.05 V from that of the stack with no layer, for an unknown cause. So the zero of these shifts is unsure by about that much, and those from the blank were mostly more negative than the measured ones.", "threshold_shift_of_all_cells_V": {"mean": -0.932, "standard_error": 0.089, "cells": 127, "mean_from_the_stack_with_no_layer": -0.661}, "r2SCAN": {"vacuum_step_hafnia_less_silica_eV": 1.2, "slab_gap_eV": 2.893, "highest_filled_state_shares": {"Si": 0.0, "O": 0.93, "Hf": 0.05, "B": 0.0, "Sr": 0.02}, "lowest_empty_state_shares": {"Si": 0.29, "O": 0.69, "Hf": 0.0, "B": 0.0, "Sr": 0.01}, "threshold_shift_V": -2.619, "largest_force_left_eV_per_angstrom": 0.227, "dopants": {"B": {"effective_coordination_number": 2.95, "oxygen_bond_angstrom": 1.374, "share_of_its_oxygens_on_Si": 0.17, "share_of_its_oxygens_on_Hf": 0.83}, "Sr": {"effective_coordination_number": 4.84, "oxygen_bond_angstrom": 2.506, "share_of_its_oxygens_on_Si": 0.55, "share_of_its_oxygens_on_Hf": 0.45}}, "Si_O_Si_bridges": 44, "oxygens_on_one_Si": 7, "O_O_bonds": 0}, "structure_from_the_learned_potentials": {"cell_angstrom": [10.5, 10.5, 29.0], "elements": "Si O O Si Si Si Si O O Si Si O Si O O O O O O Si O O Si O O O O Si O Si O Si O O O O O O Si O O O Si O Si O Si Si O Si O Si Si O O Si O O O O O O O Si O Si O O O O O O O O O Hf Hf Hf O O O Hf O Hf O Hf O Hf Hf Hf O O O Hf O O Hf Hf O O Hf Hf O O O Hf O O Hf O O Hf O O O O O Hf Hf O O Hf O O Hf O O Hf Hf O O O O O O O O O O O Hf O O O B O O Sr O Sr O B Sr O Sr Sr O O O Sr O", "tags": "00011000001101010111011001100101111101110100111110001101111001001010101012121222221222212211211211212121112211121121212211221222211121121121112211111111111111111", "positions_angstrom": [[0.76, 0.581, 5.939], [4.452, 4.374, 8.104], [8.65, 3.185, 6.828], [3.277, 2.885, 12.433], [10.118, 5.169, 10.37], [4.683, 7.5, 6.638], [5.706, 1.906, 6.031], [0.191, 9.733, 6.645], [2.17, 0.05, 5.286], [8.631, 1.666, 6.238], [6.63, 7.481, 10.732], [5.04, 7.497, 10.389], [9.533, 9.768, 7.788], [8.956, 2.261, 13.316], [4.379, 6.017, 6.025], [0.657, 4.541, 11.513], [1.183, 1.844, 6.864], [1.099, 1.377, 10.123], [8.823, 5.453, 11.269], [8.172, 1.497, 12.156], [5.341, 3.475, 5.766], [5.087, 9.812, 9.415], [6.064, 3.406, 11.72], [3.704, 10.429, 7.541], [3.813, 7.754, 7.994], [5.112, 9.262, 12.985], [0.512, 6.484, 9.853], [9.352, 4.511, 7.431], [2.787, 3.875, 6.128], [1.554, 5.281, 12.692], [4.206, 8.718, 5.648], [7.891, 5.535, 12.603], [10.244, 9.848, 9.242], [8.508, 5.772, 14.013], [6.855, 4.257, 12.838], [7.225, 0.392, 12.89], [7.197, 1.58, 5.488], [7.199, 8.871, 11.293], [4.028, 4.499, 9.676], [6.7, 6.526, 12.037], [8.646, 0.603, 7.481], [5.385, 4.338, 10.538], [1.56, 3.396, 7.075], [2.054, 3.38, 8.62], [4.169, 8.434, 9.423], [2.828, 4.317, 13.041], [2.015, 6.856, 10.369], [2.342, 2.228, 9.728], [2.653, 8.355, 10.112], [7.62, 7.162, 7.787], [9.89, 1.242, 5.245], [4.726, 0.668, 8.571], [6.734, 9.334, 12.842], [3.052, 3.365, 10.747], [8.622, 8.436, 7.784], [0.034, 0.166, 10.627], [7.285, 6.907, 9.355], [3.758, 1.482, 9.543], [4.867, 2.696, 12.549], [9.582, 4.357, 9.028], [0.354, 4.46, 6.796], [0.65, 9.918, 11.872], [4.675, 0.869, 5.311], [4.265, 4.461, 6.48], [9.164, 0.912, 11.019], [3.661, 10.243, 5.916], [3.064, 5.762, 9.791], [8.454, 5.859, 7.202], [2.061, 6.7, 11.996], [5.608, 1.663, 7.648], [7.119, 2.347, 11.172], [6.298, 7.531, 6.9], [2.93, 6.458, 15.293], [6.464, 1.594, 23.752], [5.221, 8.323, 16.247], [5.026, 1.593, 22.227], [6.144, 1.921, 18.108], [10.281, 5.088, 22.222], [6.138, 10.342, 21.94], [8.908, 5.087, 23.691], [3.612, 6.848, 21.747], [10.276, 1.592, 22.224], [1.981, 7.116, 18.045], [5.023, 8.594, 22.232], [3.61, 10.346, 21.744], [7.611, 10.341, 23.324], [8.87, 3.333, 21.739], [3.297, 6.746, 19.659], [7.614, 6.84, 23.325], [7.614, 3.338, 23.322], [1.266, 5.038, 16.323], [2.698, 9.316, 15.183], [3.652, 8.598, 23.704], [0.672, 5.355, 18.195], [7.132, 7.058, 18.027], [8.864, 6.843, 21.74], [3.184, 10.414, 19.63], [8.376, 0.039, 19.588], [1.212, 8.593, 23.752], [10.038, 5.196, 20.089], [2.361, 6.843, 23.329], [8.756, 3.436, 19.582], [6.147, 3.341, 21.931], [9.955, 1.608, 20.114], [10.257, 3.443, 18.165], [3.548, 3.34, 19.649], [0.897, 3.34, 21.932], [6.469, 5.089, 23.752], [0.454, 1.429, 18.059], [1.249, 10.04, 18.778], [4.556, 6.757, 18.111], [2.363, 3.34, 23.326], [4.778, 3.496, 18.087], [2.138, 8.544, 20.213], [0.89, 6.842, 21.938], [4.713, 8.556, 20.114], [0.888, 10.344, 21.938], [8.587, 6.885, 19.57], [2.359, 10.344, 23.328], [8.904, 8.592, 23.695], [6.603, 10.412, 18.224], [5.84, 8.585, 18.419], [3.654, 1.593, 23.701], [3.619, 3.339, 21.743], [6.108, 5.209, 18.069], [6.139, 6.843, 21.941], [1.217, 5.09, 23.752], [10.275, 8.593, 22.224], [5.03, 5.09, 22.228], [9.694, 6.648, 17.888], [7.464, 3.472, 17.87], [10.214, 8.594, 20.006], [8.86, 10.343, 21.738], [4.718, 5.127, 20.133], [4.675, 1.507, 19.971], [6.464, 8.592, 23.755], [0.895, 1.534, 16.226], [7.501, 5.166, 19.683], [1.212, 1.596, 23.753], [7.554, 8.659, 19.827], [3.214, 8.093, 16.624], [2.244, 4.924, 19.46], [3.658, 5.091, 23.697], [8.904, 1.587, 23.697], [0.971, 8.974, 19.596], [0.964, 5.673, 14.109], [3.888, 9.674, 17.942], [5.004, 0.019, 15.219], [2.495, 1.594, 12.813], [2.734, 9.202, 12.779], [6.177, 1.781, 16.163], [1.77, 5.712, 15.289], [0.465, 1.035, 14.078], [9.31, 0.286, 17.902], [5.389, 6.682, 14.429], [7.766, 3.427, 15.338], [7.333, 8.528, 14.084], [7.433, 1.817, 19.774], [2.287, 1.801, 19.14], [8.365, 7.28, 15.89], [6.438, 5.35, 16.121]]}, "structure_after_r2SCAN": {"cell_angstrom": [10.5, 10.5, 29.0], "elements": "Si O O Si Si Si Si O O Si Si O Si O O O O O O Si O O Si O O O O Si O Si O Si O O O O O O Si O O O Si O Si O Si Si O Si O Si Si O O Si O O O O O O O Si O Si O O O O O O O O O Hf Hf Hf O O O Hf O Hf O Hf O Hf Hf Hf O O O Hf O O Hf Hf O O Hf Hf O O O Hf O O Hf O O Hf O O O O O Hf Hf O O Hf O O Hf O O Hf Hf O O O O O O O O O O O Hf O O O B O O Sr O Sr O B Sr O Sr Sr O O O Sr O", "tags": "00011000001101010111011001100101111101110100111110001101111001001010101012121222221222212211211211212121112211121121212211221222211121121121112211111111111111111", "positions_angstrom": [[0.76, 0.581, 5.939], [4.452, 4.374, 8.104], [8.65, 3.185, 6.828], [3.308, 3.106, 12.395], [10.084, 5.252, 10.33], [4.683, 7.5, 6.638], [5.706, 1.906, 6.031], [0.191, 9.733, 6.645], [2.17, 0.05, 5.286], [8.631, 1.666, 6.238], [6.577, 7.604, 10.677], [4.972, 7.52, 10.385], [9.533, 9.768, 7.788], [8.944, 2.431, 13.11], [4.379, 6.017, 6.025], [0.64, 4.65, 11.462], [1.183, 1.844, 6.864], [1.087, 1.453, 10.138], [8.795, 5.603, 11.198], [8.129, 1.734, 11.949], [5.341, 3.475, 5.766], [5.104, 9.81, 9.371], [6.082, 3.664, 11.69], [3.704, 10.429, 7.541], [3.813, 7.754, 7.994], [4.941, 9.571, 12.692], [0.444, 6.561, 9.744], [9.352, 4.511, 7.431], [2.787, 3.875, 6.128], [1.527, 5.447, 12.609], [4.206, 8.718, 5.648], [7.91, 5.752, 12.571], [10.264, 9.894, 9.218], [8.653, 5.99, 13.916], [6.893, 4.475, 12.81], [7.036, 0.704, 12.588], [7.197, 1.58, 5.488], [7.076, 9.075, 11.072], [4.0, 4.616, 9.653], [6.727, 6.752, 12.03], [8.646, 0.603, 7.481], [5.33, 4.603, 10.556], [1.56, 3.396, 7.075], [2.054, 3.38, 8.62], [4.132, 8.474, 9.411], [2.844, 4.55, 12.951], [1.948, 6.95, 10.239], [2.361, 2.261, 9.75], [2.584, 8.453, 9.997], [7.62, 7.162, 7.787], [9.89, 1.242, 5.245], [4.726, 0.668, 8.571], [6.561, 9.65, 12.571], [3.094, 3.459, 10.692], [8.622, 8.436, 7.784], [-0.049, 0.284, 10.584], [7.228, 6.946, 9.334], [3.752, 1.48, 9.544], [4.902, 2.916, 12.528], [9.582, 4.357, 9.028], [0.354, 4.46, 6.796], [0.473, 10.048, 11.87], [4.675, 0.869, 5.311], [4.265, 4.461, 6.48], [9.056, 1.059, 10.792], [3.661, 10.243, 5.916], [2.972, 5.833, 9.656], [8.454, 5.859, 7.202], [2.025, 6.828, 11.853], [5.608, 1.663, 7.648], [7.124, 2.681, 10.995], [6.298, 7.531, 6.9], [2.654, 7.369, 14.885], [6.169, 2.578, 23.414], [4.918, 9.258, 15.858], [4.731, 2.577, 21.889], [5.817, 2.822, 17.83], [9.986, 6.072, 21.884], [5.843, 11.326, 21.602], [8.614, 6.071, 23.353], [3.317, 7.832, 21.409], [9.981, 2.577, 21.886], [1.732, 8.089, 17.75], [4.728, 9.578, 21.894], [3.315, 11.33, 21.406], [7.316, 11.326, 22.987], [8.575, 4.317, 21.401], [3.058, 7.735, 19.343], [7.319, 7.825, 22.987], [7.319, 4.322, 22.985], [1.343, 5.845, 16.239], [2.267, 10.177, 14.928], [3.358, 9.582, 23.366], [0.43, 6.271, 17.967], [6.899, 7.973, 17.662], [8.569, 7.827, 21.402], [2.904, 11.378, 19.288], [8.093, 0.979, 19.262], [0.917, 9.577, 23.414], [9.755, 6.15, 19.767], [2.066, 7.827, 22.991], [8.448, 4.359, 19.283], [5.852, 4.325, 21.593], [9.678, 2.595, 19.764], [9.921, 4.429, 17.809], [3.263, 4.318, 19.319], [0.602, 4.325, 21.594], [6.174, 6.073, 23.414], [0.165, 2.43, 17.747], [0.962, 11.031, 18.423], [4.302, 7.694, 17.746], [2.068, 4.325, 22.988], [4.489, 4.448, 17.749], [1.845, 9.539, 19.874], [0.595, 7.827, 21.601], [4.437, 9.509, 19.752], [0.593, 11.328, 21.6], [8.33, 7.839, 19.238], [2.064, 11.328, 22.99], [8.61, 9.577, 23.357], [6.326, 11.337, 17.959], [5.608, 9.504, 18.073], [3.359, 2.577, 23.363], [3.324, 4.323, 21.405], [5.861, 6.109, 17.774], [5.844, 7.828, 21.603], [0.922, 6.074, 23.414], [9.98, 9.578, 21.886], [4.735, 6.074, 21.89], [9.506, 7.589, 17.592], [7.16, 4.339, 17.616], [9.917, 9.608, 19.65], [8.565, 11.328, 21.4], [4.459, 6.103, 19.776], [4.381, 2.472, 19.619], [6.17, 9.576, 23.417], [0.507, 2.598, 15.891], [7.231, 6.117, 19.355], [0.917, 2.58, 23.415], [7.273, 9.582, 19.487], [2.953, 9.025, 16.358], [1.972, 5.914, 19.234], [3.363, 6.076, 23.359], [8.609, 2.572, 23.36], [0.684, 9.972, 19.255], [0.923, 5.943, 13.971], [3.604, 10.606, 17.601], [4.769, 0.9, 14.724], [2.53, 1.818, 12.771], [2.522, 9.272, 12.758], [5.91, 2.582, 15.884], [1.691, 6.393, 15.088], [0.455, 1.284, 14.082], [8.983, 1.345, 17.548], [5.155, 7.348, 14.275], [7.925, 3.88, 15.304], [7.198, 8.857, 13.79], [7.124, 2.735, 19.507], [2.016, 2.79, 18.766], [8.228, 7.738, 15.579], [6.329, 6.119, 15.844]]}, "run_times": ["melt and quench of 2 cells with the learned potential PET-MAD, 64 runs (161 atoms): 2,542 to 6,473 s each on 4 vCPUs (AMD EPYC, Intel Xeon).", "r²SCAN relaxation, 127 runs (161 atoms): 115 to 875 s each on 16 vCPUs (AMD EPYC, Intel Xeon).", "HSE06 single point, 4 runs (161 atoms): 391 to 465 s each on 16 vCPUs (AMD EPYC)."]}